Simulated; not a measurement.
{"material": "amorphous Ti₀.₈Ho₀.₂O₁.₁₆N₀.₅ on 4H-SiC", "family": "amorphous insulators on GaN and silicon carbide", "design": {"channel": "4H-SiC", "host": "Ti", "guest": "Ho", "share": 0.2, "nitrogen": 0.3}, "what": "one cell of amorphous Ti₀.₈Ho₀.₂O₁.₁₆N₀.₅", "formula": "Ho8Ti32N20O46", "method": "Quenched from the melt with the learned potential PET-MAD, which also gave the vibrations, and relaxed with its cell in r²SCAN (our DFT code). The gap with vibrations is from one snapshot, so its difference from the gap at rest is noisy. A gap is at Γ. It passes over one filled level for every 20 anions, and up to as many empty ones that are spread over fewer than ten atoms. The optical permittivity is from r²SCAN in VASP.", "check_against_measurements": {"summary": "Barriers for holes were compared with 18 photoemission values from three groups, mostly of simple oxides on GaN. A change of insulator within one group's values was 0.63 eV off, against 1.03 eV for predicting no change, but among the metal oxides alone it was hardly better than predicting no change. Barriers for electrons failed the same check (1.6 eV off, no better than no change), and oxynitrides, the interface's own dipole and the other properties are unchecked.", "properties": {"barrier for holes": {"bar": "missed, with an error in a change of 0.63 eV, where 0.5 was allowed and predicting no change gives 1.03", "least_change_taken_as_resolved": "0.65 eV"}}, "failed": {"barrier for electrons": "an error in a change of 1.63 eV, against a bar of 0.50 and 1.60 for predicting no change"}}, "known_limit": "Against 12 measured cases on GaN and SiC, ten of this method's conduction edges were within about 0.8 eV, as often high as low. MgO's was about 3 eV too low, and that of an oxide of Al and Ti 1.5 eV too high. So a change in the barrier for electrons between insulators was no better than predicting none. Where our DFT code holds a lanthanide's 4f shell in the core, it uses pslibrary's PAW files with an added f projector. That projector was set by agreement with VASP, so a repeat in VASP isn't wholly independent.", "caveats": ["The learned potential treated Ho as Y. DFT has Ho with its 4f shell in the core, so the edges leave out any 4f levels.", "By our own rule, a cell is partly crystallised if its cations' strongest Bragg peak is over half a perfect crystal's. Glassy ones have 0.15 to 0.4 of it, and some lie between.", "The hybrid's gaps of these glasses can miss those of real films by about 2 eV either way. Silica's is 9.9 eV against a measured 8.9 (Afanas'ev and Stesmans, 2000), and MgO's barriers on GaN are 2.3 eV for holes and 0.1 for electrons, against a measured 1.2 and 2.8 (Supardan and colleagues, 2019)."], "quench_ps": 13.8, "partly_crystallised": false, "gap_ev": {"r2scan": 2.465, "hse06": 3.387, "dielectric_dependent_pbe0": 3.439, "dielectric_dependent_pbe0_with_vibrations": 3.438}, "cations": {"Ho": {"anions_around": 7.5, "median_bond_angstrom": 2.35}, "Ti": {"anions_around": 5.469, "median_bond_angstrom": 1.969}}, "largest_force_left_ev_angstrom": 0.058, "structure_from_learned_potential": {"lattice_angstrom": [[11.026, 0.0, 0.0], [0.0, 11.026, 0.0], [0.0, 0.0, 11.026]], "sites_fractional": [["O", 0.4279, 0.4255, 0.6752], ["O", 0.2208, 0.3311, 0.7938], ["O", 0.0279, 0.7662, 0.272], ["O", 0.7281, 0.0044, 0.6915], ["N", 0.9758, 0.9402, 0.6408], ["N", 0.9941, 0.4948, 0.2007], ["Ti", 0.4177, 0.5576, 0.152], ["Ti", 0.9447, 0.6193, 0.3016], ["Ti", 0.6006, 0.7593, 0.1673], ["O", 0.8112, 0.2241, 0.6886], ["Ti", 0.6925, 0.5545, 0.3472], ["O", 0.6511, 0.1286, 0.2335], ["N", 0.4121, 0.7097, 0.0812], ["Ti", 0.1801, 0.3818, 0.9609], ["Ti", 0.2234, 0.1408, 0.0846], ["O", 0.1544, 0.8488, 0.5034], ["Ti", 0.9609, 0.2811, 0.7383], ["Ti", 0.8641, 0.8465, 0.2069], ["N", 0.5122, 0.8962, 0.2029], ["O", 0.1801, 0.101, 0.2429], ["Ho", 0.2122, 0.6866, 0.9114], ["Ti", 0.6677, 0.1274, 0.7949], ["Ti", 0.0476, 0.8989, 0.9968], ["O", 0.2239, 0.5412, 0.6122], ["N", 0.8491, 0.9462, 0.3469], ["N", 0.862, 0.5056, 0.4092], ["Ti", 0.9167, 0.8595, 0.7744], ["O", 0.4908, 0.8289, 0.6345], ["O", 0.253, 0.572, 0.2475], ["N", 0.7793, 0.6821, 0.2491], ["Ho", 0.8595, 0.0796, 0.5331], ["O", 0.8264, 0.2451, 0.4062], ["O", 0.0688, 0.1492, 0.7191], ["O", 0.9912, 0.6696, 0.6467], ["Ti", 0.1625, 0.4045, 0.2246], ["N", 0.1246, 0.0673, 0.9675], ["Ho", 0.4058, 0.6352, 0.671], ["N", 0.672, 0.401, 0.27], ["O", 0.1943, 0.8337, 0.0438], ["Ho", 0.0827, 0.9525, 0.3258], ["N", 0.7964, 0.5058, 0.0042], ["O", 0.089, 0.5232, 0.9581], ["O", 0.5996, 0.8487, 0.4174], ["Ti", 0.3526, 0.8719, 0.1434], ["Ti", 0.1408, 0.6993, 0.594], ["Ti", 0.2017, 0.1384, 0.8258], ["Ho", 0.4511, 0.3675, 0.9052], ["N", 0.2675, 0.0103, 0.7396], ["O", 0.2601, 0.8429, 0.2795], ["N", 0.5312, 0.6304, 0.2779], ["Ti", 0.4242, 0.9403, 0.7595], ["O", 0.2383, 0.7422, 0.7173], ["Ti", 0.6204, 0.9322, 0.575], ["Ti", 0.4344, 0.1648, 0.5171], ["O", 0.9117, 0.9703, 0.895], ["O", 0.2958, 0.3193, 0.2854], ["O", 0.9764, 0.9735, 0.1382], ["O", 0.5743, 0.2747, 0.043], ["N", 0.2861, 0.2524, 0.5419], ["O", 0.3088, 0.2222, 0.9544], ["O", 0.7342, 0.1251, 0.9412], ["O", 0.3376, 0.6853, 0.4631], ["Ti", 0.9387, 0.5209, 0.5719], ["Ho", 0.921, 0.1437, 0.018], ["O", 0.0855, 0.6165, 0.4338], ["O", 0.5858, 0.6122, 0.7758], ["O", 0.0856, 0.0871, 0.4759], ["O", 0.5869, 0.275, 0.7813], ["Ti", 0.5021, 0.6611, 0.9295], ["O", 0.9237, 0.7619, 0.0474], ["Ho", 0.5674, 0.0639, 0.0618], ["Ti", 0.505, 0.708, 0.4269], ["N", 0.5409, 0.5096, 0.0395], ["Ti", 0.9144, 0.3614, 0.3015], ["O", 0.8099, 0.7214, 0.8177], ["O", 0.5544, 0.288, 0.4783], ["O", 0.4944, 0.0535, 0.634], ["O", 0.0251, 0.3897, 0.6273], ["Ti", 0.2157, 0.2115, 0.3832], ["O", 0.6472, 0.7358, 0.9996], ["N", 0.5989, 0.5965, 0.5126], ["Ti", 0.1263, 0.991, 0.6098], ["N", 0.7974, 0.5131, 0.6547], ["Ti", 0.8034, 0.6738, 0.9784], ["O", 0.3692, 0.0973, 0.3929], ["O", 0.3706, 0.5666, 0.8625], ["O", 0.0532, 0.8005, 0.8531], ["O", 0.4235, 0.8001, 0.8602], ["O", 0.361, 0.0281, 0.0791], ["Ti", 0.9422, 0.4282, 0.0342], ["Ti", 0.6778, 0.9737, 0.3205], ["Ti", 0.2115, 0.6937, 0.347], ["Ti", 0.2679, 0.3864, 0.6423], ["O", 0.7424, 0.8027, 0.6002], ["Ho", 0.627, 0.3966, 0.6307], ["N", 0.071, 0.3162, 0.3436], ["O", 0.7227, 0.9077, 0.1424], ["O", 0.531, 0.0307, 0.8601], ["N", 0.6622, 0.0708, 0.4613], ["O", 0.3032, 0.4476, 0.0568], ["Ti", 0.6673, 0.2332, 0.3616], ["Ti", 0.7154, 0.6611, 0.6755], ["O", 0.8588, 0.3038, 0.1348], ["Ti", 0.669, 0.3996, 0.0957], ["N", 0.1173, 0.2971, 0.0924], ["N", 0.97, 0.3126, 0.901]]}, "structure_after_r2scan": {"lattice_angstrom": [[10.56, -0.115, -0.195], [-0.115, 10.997, 0.308], [-0.195, 0.308, 11.192]], "sites_fractional": [["O", 0.398, 0.4641, 0.6409], ["O", 0.2257, 0.3277, 0.7907], ["O", 0.0598, 0.7189, 0.3111], ["O", 0.7639, 0.0094, 0.7035], ["N", 0.0178, 0.9377, 0.661], ["N", 0.9923, 0.4836, 0.1812], ["Ti", 0.4059, 0.5477, 0.1629], ["Ti", 0.9372, 0.6253, 0.243], ["Ti", 0.5958, 0.7295, 0.1634], ["O", 0.7632, 0.2442, 0.6737], ["Ti", 0.6999, 0.5496, 0.3465], ["O", 0.6204, 0.1254, 0.2546], ["N", 0.4145, 0.7002, 0.0801], ["Ti", 0.1644, 0.371, 0.9539], ["Ti", 0.2236, 0.1388, 0.0834], ["O", 0.1496, 0.8312, 0.4982], ["Ti", 0.9094, 0.3322, 0.7304], ["Ti", 0.8523, 0.8763, 0.1572], ["N", 0.5496, 0.8815, 0.1955], ["O", 0.1818, 0.09, 0.2425], ["Ho", 0.2158, 0.6574, 0.9359], ["Ti", 0.6469, 0.1339, 0.7726], ["Ti", 0.0734, 0.9087, 0.9653], ["O", 0.1975, 0.624, 0.7316], ["N", 0.8538, 0.9186, 0.3115], ["N", 0.8836, 0.5177, 0.387], ["Ti", 0.8817, 0.8817, 0.7515], ["O", 0.5131, 0.8341, 0.6543], ["O", 0.2565, 0.5522, 0.2782], ["N", 0.7606, 0.6814, 0.231], ["Ho", 0.8944, 0.1055, 0.5535], ["O", 0.8311, 0.2531, 0.4204], ["O", 0.0162, 0.1837, 0.6983], ["O", 0.9667, 0.6818, 0.6052], ["Ti", 0.1615, 0.4012, 0.214], ["N", 0.131, 0.0742, 0.9393], ["Ho", 0.399, 0.6608, 0.6881], ["N", 0.6817, 0.3926, 0.2803], ["O", 0.2076, 0.8248, 0.0423], ["Ho", 0.0841, 0.9268, 0.3207], ["N", 0.7806, 0.5006, 0.999], ["O", 0.0642, 0.5146, 0.9449], ["O", 0.5992, 0.8556, 0.4331], ["Ti", 0.3546, 0.8604, 0.1488], ["Ti", 0.1114, 0.7567, 0.6755], ["Ti", 0.1648, 0.1623, 0.784], ["Ho", 0.4515, 0.3643, 0.9042], ["N", 0.2856, 0.0772, 0.7027], ["O", 0.2788, 0.8253, 0.2854], ["N", 0.5239, 0.6166, 0.2886], ["Ti", 0.4218, 0.9367, 0.7527], ["O", 0.2705, 0.8513, 0.6819], ["Ti", 0.6421, 0.9311, 0.5826], ["Ti", 0.3887, 0.1634, 0.57], ["O", 0.9044, 0.9456, 0.9034], ["O", 0.2949, 0.301, 0.2697], ["O", 0.0075, 0.9551, 0.12], ["O", 0.578, 0.2701, 0.039], ["N", 0.2598, 0.2828, 0.5306], ["O", 0.3141, 0.2528, 0.9932], ["O", 0.7255, 0.1434, 0.9116], ["O", 0.3636, 0.6839, 0.4879], ["Ti", 0.9603, 0.5318, 0.5483], ["Ho", 0.9072, 0.1295, 0.0078], ["O", 0.1522, 0.548, 0.4982], ["O", 0.6026, 0.6007, 0.7676], ["O", 0.0746, 0.0705, 0.4574], ["O", 0.5393, 0.2716, 0.7637], ["Ti", 0.5086, 0.6497, 0.937], ["O", 0.9335, 0.7302, 0.077], ["Ho", 0.5693, 0.0701, 0.0552], ["Ti", 0.5212, 0.7024, 0.4288], ["N", 0.5325, 0.5023, 0.0581], ["Ti", 0.8992, 0.3622, 0.2951], ["O", 0.8377, 0.7096, 0.8145], ["O", 0.5386, 0.2626, 0.4937], ["O", 0.5262, 0.0551, 0.645], ["O", 0.041, 0.4057, 0.6366], ["Ti", 0.2001, 0.2031, 0.3736], ["O", 0.6609, 0.7367, 0.9966], ["N", 0.6374, 0.5964, 0.5078], ["Ti", 0.1733, 0.9777, 0.5788], ["N", 0.8176, 0.4859, 0.6608], ["Ti", 0.8142, 0.6649, 0.9717], ["O", 0.3198, 0.0662, 0.4655], ["O", 0.3829, 0.551, 0.8688], ["O", 0.0767, 0.79, 0.8417], ["O", 0.4168, 0.78, 0.856], ["O", 0.3621, 0.0244, 0.0931], ["Ti", 0.9296, 0.4146, 0.0235], ["Ti", 0.6813, 0.9688, 0.321], ["Ti", 0.2163, 0.6627, 0.3875], ["Ti", 0.2315, 0.4147, 0.6144], ["O", 0.7639, 0.8101, 0.6214], ["Ho", 0.6063, 0.3989, 0.6208], ["N", 0.0638, 0.3069, 0.3341], ["O", 0.7567, 0.9982, 0.0991], ["O", 0.5179, 0.0188, 0.8668], ["N", 0.6993, 0.058, 0.4651], ["O", 0.2628, 0.4766, 0.066], ["Ti", 0.6577, 0.2161, 0.3851], ["Ti", 0.7429, 0.6401, 0.6768], ["O", 0.8413, 0.293, 0.1285], ["Ti", 0.6688, 0.3889, 0.1086], ["N", 0.0992, 0.2837, 0.0828], ["N", 0.9545, 0.3103, 0.8901]]}, "run_times": ["r²SCAN and HSE06 on the channel's crystal in our DFT code (8 atoms): 8 s on 16 vCPUs (Intel Xeon).", "melt, quench and vibrations of the glass with PET-MAD, 6 runs (106 atoms): 894 to 1,368 s each on 4 vCPUs (AMD EPYC, Intel Xeon).", "r²SCAN relaxation of the glass in our DFT code, 6 runs (106 atoms): 441 to 1,061 s each on 16 vCPUs (AMD EPYC, Intel Xeon).", "levels of the glass in our DFT code, once with HSE06 and twice with dielectric-dependent PBE0, 6 runs (106 atoms): 370 to 602 s each on 16 vCPUs (AMD EPYC, Intel Xeon).", "melt and quench of the insulator on the channel with PET-MAD, 10 runs (279 atoms): 581 to 1,340 s each on 16 vCPUs (AMD EPYC, Intel Xeon).", "r²SCAN relaxation of the stack in our DFT code, 10 runs (375 atoms): 239 to 517 s each on 16 vCPUs (AMD EPYC, Intel Xeon)."]}